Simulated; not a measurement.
{"formula": "Cs3PaSe3", "space_group": "C2/m", "property": "orbital make-up of the electronic states", "method": {"name": "r²SCAN+rVV10, with Löwdin's projections of the states", "program": "our DFT code", "known_error": "In our tests on 61 crystals, our DFT code and VASP agreed within 0.05 eV on a centre and 1 point on a share nine times in ten, but another choice of orbitals often changes a share by 10 to 60% of itself, and typically moves a centre by 0.1 eV, or by 0.3 for an early metal's d and 0.7 for a metal's p."}, "notes": ["Our DFT code projects the states on free atoms' orbitals, made orthogonal by Löwdin's method, and our own script averages over energy, so counts and shares are approximate.", "The remaining notes are on the crystal's structure and ground state.", "Few compounds of Pa have been made, so a missing competing phase is likelier than usual.", "A partly filled 5f shell has several states in r²SCAN, and a calculation can end in one that is up to 0.1 eV per atom above the lowest, with another gap and another ranking of the magnetic orders.", "r²SCAN puts the filled 5f levels of protactinium too high and the empty ones too low, so the real gap may be much wider than r²SCAN's.", "r²SCAN+rVV10 can choose the wrong magnetic order, or give one to a crystal that really has none."], "caution": "The crystal's structure or ground state is in some doubt; see the notes after the results.", "values": {"filled_shells": null, "shares_of_the_band_edges_percent": null}, "structure": {"cell": {"a": 9.47, "b": 13.734, "c": 9.57, "beta": 108.58}, "sites": [["Cs", "4g", 0, 0.1664, 0], ["Cs", "4h", 0, 0.303, 0.5], ["Cs", "4i", 0.392, 0, 0.1237], ["Pa", "4i", 0.1145, 0, 0.619], ["Se", "4i", 0.1752, 0, 0.3455], ["Se", "8j", 0.2234, 0.3507, 0.2121]], "relaxed_in": "r²SCAN+rVV10", "starting_structure": "a calculated one from the Alexandria database"}, "ground_state": {"method": "r²SCAN+rVV10", "program": "our DFT code", "energy_above_hull_meV_per_atom": 98, "magnetic_order": "ferromagnetic", "kind_of_order_is_decided_in_this_method": false}, "notes_on_the_results": {"notes": ["A run for this analysis departs from the ground state's: the gap between the same k-points is 0.67 eV in place of 0.52. So one of the two isn't converged, or they are in different states. For that reason its figures, which follow, don't count as the crystal's values. Filled states per atom, of the shells that this analysis covers, with their centre, and in brackets their mean energies around the 10% and the 90% mark: Cs 5p, 6.0 electrons at −9.85 eV (−10.27 to −9.60); Pa 6d, 2.6 electrons at −3.73 eV (−11.41 to −1.24); Pa 5f, 1.9 electrons at −0.90 eV (−2.96 to 0.00); Se 4p, 4.9 electrons at −2.72 eV (−3.62 to −2.14). Energies are from the valence-band top, and states are counted down to −12 eV, or −17 for Cs 5p, Pa 6d and Se 4p. A shell may have gaps between its marks, and a little weight in a distant band can pull either one far out. The d shell of Pa is wide enough to take in part of its neighbours' states, so its count can be too high. The highest energy at which Cs 5p holds most of the states is −9.41 eV, and the next band begins 5.50 eV above that. In reality the 5f states of Pa are much changed by spin–orbit coupling and by correlation, which are left out, so their figures are only a rough guide.", "A run for this analysis departs from the ground state's: the gap between the same k-points is 0.67 eV in place of 0.52. So one of the two isn't converged, or they are in different states. For that reason its figures, which follow, don't count as the crystal's values. States within 0.3 eV of the valence-band top: 61% Pa 5f, 18% Pa 6d, 5% Se 4p and 16% in other orbitals. The highest filled state itself is 60% Pa 5f, 24% Pa 6d, 6% Se 4p and 10% in other orbitals. The d shell of Pa is wide enough to take in part of its neighbours' states, so its share can be too high. States within 0.3 eV of the conduction-band bottom: 65% Pa 5f, 13% Pa 6d, 6% Se 4p and 16% in other orbitals. The lowest empty state itself is 53% Pa 5f, 4% Pa 6d, 1% Se 4p and 42% in other orbitals. The analysis covers only Pa 6d, Pa 5f and Se 4p, so any other shell, such as the s of Cs and Pa, counts among the other orbitals, however large its part. The other spin's edge lies 0.03 eV below the top and 0.18 eV above the bottom. The top and the bottom have the same spin. In reality the 5f states of Pa are much changed by spin–orbit coupling and by correlation, which are left out, so their figures are only a rough guide.", "The remaining notes are on the crystal's structure and ground state.", "The ground state's moments on protactinium are the spins alone, without the orbital moments that spin–orbit coupling brings. The real moments on protactinium, and their order, may be quite different, or they may vanish.", "The magnetic order is undecided, since the lowest states are too close to rank with confidence.", "The gap depends on the order: in r²SCAN+rVV10 and on the same k-points, another state, with opposed spins and no net moment, has a gap that is 0.09 eV wider."]}, "run_times": {"this_property": ["Our DFT code, r²SCAN+rVV10 single point with density of states, 2 runs (14 atoms, 384-point k-mesh for the density of states, spin-polarised): 4.2 min (4×4×4 k-mesh) and 5.7 min (180 k-points) on 16 vCPUs (Intel Xeon)."]}}